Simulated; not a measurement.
{"formula": "MnPd2Cu", "space_group": "P4/mmm", "property": "Bader charges", "method": {"name": "r²SCAN, with Bader's analysis of the density", "program": "our DFT code", "known_error": "In our tests on over 100 crystals, our DFT code's and VASP's mean charges of an element differed by 0.01 e in the median, and by about 0.3 e at most, in perchlorates, where our DFT code's match a calculation with all the electrons."}, "notes": ["A Bader charge is not an oxidation state: in a salt it's usually smaller, and in an alloy it also counts how the atoms share the space.", "Our own script averages the atoms' charges, and gives any maximum of the density on a bond between two like atoms of a non-metal or metalloid to those atoms.", "Electrons between the atoms, as in an electride, count as an atom's unless the density has a maximum there.", "The remaining notes are on the crystal's structure and ground state.", "r²SCAN can give a metal moments that are too large, or that the real one lacks, and can choose the wrong order."], "structure": {"cell": {"a": 4.002, "c": 3.5}, "sites": [["Mn", "1a", 0, 0, 0], ["Pd", "2e", 0, 0.5, 0.5], ["Cu", "1c", 0.5, 0.5, 0]], "relaxed_in": "r²SCAN", "starting_structure": "a calculated one from the Open Quantum Materials Database"}, "values": {"mean_charges_e": {"Mn": 0.91, "Pd": -0.52, "Cu": 0.12}, "mean_basin_volumes_Å3": {"Mn": 10.7, "Pd": 16.8, "Cu": 11.8}}, "ground_state": {"method": "r²SCAN", "program": "our DFT code", "energy_above_hull_meV_per_atom": 0, "magnetic_order": "ferromagnetic"}, "run_times": {"this_property": ["Our DFT code, r²SCAN single point with Bader charges (4 atoms, 3,744 k-points, spin-polarised): 86 s on 4 vCPUs (AMD EPYC)."]}}